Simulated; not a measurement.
{"formula": "Mg3ZnO4", "space_group": "Pm-3m", "property": "refractive index and optical absorption", "method": {"name": "r²SCAN by independent particles, moved to HSE06's gap, without excitons, local fields, phonons or spin–orbit coupling", "program": "dft", "known_error": "In our tests on 54 crystals with direct gaps over 1.2 eV, it missed the refractive index measured below the gap by 3% on average, while Abbe numbers were about a quarter too high, and absorption near the edge was often only half the measured."}, "notes": ["The remaining notes are on the crystal's structure and ground state.", "The gap in r²SCAN is typically 20 to 30% too narrow, by our tests."], "values": {"refractive_index_at_long_wavelengths": 1.79, "electronic_permittivity": 3.19, "refractive_index_at_589_nm": 1.81, "abbe_number": 50, "onset_of_direct_absorption_at_1_per_μm_eV": 5.3, "onset_above_band_gap_eV": 1.09, "onset_of_direct_absorption_at_10_per_μm_eV": 5.96, "direct_absorption_at_589_nm_per_μm": 0, "efficiency_of_an_ideal_solar_cell_0.5_μm_thick_by_direct_absorption_percent": 0.0}, "structure": {"cell": {"a": 4.223}, "sites": [["Mg", "3c", 0, 0.5, 0.5], ["Zn", "1a", 0, 0, 0], ["O", "1b", 0.5, 0.5, 0.5], ["O", "3d", 0.5, 0, 0]], "relaxed_in": "r²SCAN", "starting_structure": "a calculated one from the Materials Project"}, "ground_state": {"method": "r²SCAN", "program": "dft", "energy_above_hull_meV_per_atom": 22, "magnetic_order": "none"}, "notes_on_the_results": {"notes": ["Every transition is moved up by 1.00 eV, which makes the least direct gap 5.29 eV, as in HSE06. The band gap in HSE06 is 4.21 eV, and without phonons nothing is absorbed between the two.", "The transition across r²SCAN's least direct gap, at Γ, is allowed: its Kane energy 2|p|²/m is 9.4 eV, as a mean over polarisations. That is summed over the 3 transitions within about 0.03 eV of the lowest.", "Up to 12 eV, the mean ε₂, smoothed, has peaks of 3.5 at 8.3 eV and 4.2 at 11.3 eV.", "The onsets share the error of HSE06's gap. In our tests on crystals other than halides to which it gave 4 to 6 eV, HSE06 missed 14 measured band gaps by 0.4 eV on average, nearly always too narrow, and 28 edges of absorption by as much, either way."]}, "run_times": {"this_property": ["HSE06 single point with band energies (8 atoms, 5×5×5 k-mesh, bands at 1 k-point): 9 s on 16 vCPUs (Intel Xeon).", "r²SCAN single point with independent-particle optics, 2 runs (8 atoms, 256 k-points): 7 s (1 k-point for the optics, 13 empty bands) and 14 s (20 empty bands) on 4 vCPUs (AMD EPYC).", "Together these used 3.8 vCPU-minutes."]}}